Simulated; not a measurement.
{"formula": "Ba3ZnTe2O9", "space_group": "P-3m1", "property": "Bader charges", "method": {"name": "r²SCAN, with Bader's analysis of the density", "program": "our DFT code", "known_error": "In our tests on over 100 crystals, our DFT code's and VASP's mean charges of an element differed by 0.01 e in the median, and by about 0.3 e at most, in perchlorates, where our DFT code's match a calculation with all the electrons."}, "notes": ["Sites are numbered by element in the order of the structure's list, and are given only where an element's atoms differ by 0.05 e or more.", "A Bader charge is not an oxidation state: in a salt it's usually smaller, and in an alloy it also counts how the atoms share the space.", "Our own script averages the atoms' charges, and gives any maximum of the density on a bond between two like atoms of a non-metal or metalloid to those atoms.", "Electrons between the atoms, as in an electride, count as an atom's unless the density has a maximum there.", "The values leave out spin–orbit coupling."], "caution": "The crystal's structure or ground state is in some doubt; see the notes after the results.", "structure": {"cell": {"a": 5.879, "c": 7.202}, "sites": [["Ba", "1a", 0, 0, 0], ["Ba", "2d", "1/3", "2/3", 0.3355], ["Zn", "1b", 0, 0, 0.5], ["Te", "2d", "1/3", "2/3", 0.8209], ["O", "3e", 0.5, 0, 0], ["O", "6i", 0.1727, 0.8273, 0.6693]], "relaxed_in": "r²SCAN", "starting_structure": "a calculated one from the Alexandria database"}, "values": {"mean_charges_e": {"Ba": 1.61, "Zn": 1.41, "Te": 2.76, "O": -1.31}, "charges_of_unlike_sites_e": {"O1": -1.27, "O2": -1.32}, "mean_basin_volumes_Å3": {"Ba": 22.1, "Zn": 9.0, "Te": 10.8, "O": 13.2}}, "ground_state": {"method": "r²SCAN", "program": "our DFT code", "energy_above_hull_meV_per_atom": 88, "magnetic_order": "none"}, "notes_on_the_results": {"notes": ["The remaining notes are on the crystal's structure and ground state.", "The ground state's bands, in r²SCAN, touch or overlap only slightly, and that functional can close a real gap."]}, "run_times": {"this_property": ["Our DFT code, r²SCAN single point with Bader charges (15 atoms, 525 k-points): 11 s on 16 vCPUs (AMD EPYC)."]}}